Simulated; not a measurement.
{"formula": "ScC", "space_group": "Pnma", "property": "orbital make-up of the electronic states", "method": {"name": "r²SCAN, with Löwdin's projections of the states", "program": "our DFT code", "known_error": "In our tests on 61 crystals, our DFT code and VASP agreed within 0.05 eV on a centre and 1 point on a share nine times in ten, but another choice of orbitals often changes a share by 10 to 60% of itself, and typically moves a centre by 0.1 eV, or by 0.3 for an early metal's d and 0.7 for a metal's p."}, "notes": ["Our DFT code projects the states on free atoms' orbitals, made orthogonal by Löwdin's method, and our own script averages over energy, so counts and shares are approximate.", "A shell's centre is the mean energy of the middle 80% of its filled states, over all its element's atoms, and its marks are the means around their 10% and 90% points. Its count includes its share of the bonds, so a formally empty shell has one too.", "Energies are from the Fermi level, and states are counted down to −17 eV. A shell may have gaps between its marks, so its centre is a mean and needn't be a level. Weight in a distant band can pull a mark far out, and the centre too.", "Densities of states are of both spins, and are converged to about 5%, except beside narrow peaks and in dips. Those at the Fermi level are averaged over about 0.1 eV, so beside a steep edge they take in its tail.", "The rest of the states lies in shells that aren't named, such as most elements' outer s, or in no orbital, as between the atoms. Most metals' empty p shells aren't projected on, so their neighbours' counts and shares take in part of that weight.", "The d shell of Sc is wide enough to take in part of the neighbours' states, so its weight in the filled states and at the Fermi level can be too high."], "values": {"filled_shells": {"Sc 3d": {"electrons_per_atom": 1.8, "centre_eV": -2.69, "lower_mark_eV": -8.4, "upper_mark_eV": -0.5}, "C 2p": {"electrons_per_atom": 3.4, "centre_eV": -3.42, "lower_mark_eV": -7.4, "upper_mark_eV": -0.9}}, "states_at_the_fermi_level_per_eV_per_atom": 0.27, "mean_states_per_eV_per_atom_in_ranges_from_the_fermi_level": {"−1.5 to 0 eV": 0.55, "−0.3 to 0 eV": 0.25, "0 to 0.3 eV": 0.27, "0 to 1.5 eV": 0.32}, "shares_at_the_fermi_level_percent": {"Sc 3d": 72, "C 2p": 20, "the rest": 8}, "states_at_the_fermi_level_per_eV_per_atom_of_its_element": {"Sc 3d": 0.39, "C 2p": 0.11}}, "structure": {"cell": {"a": 6.002, "b": 4.715, "c": 7.026}, "sites": [["Sc", "4c", 0.0654, 0.25, 0.1437], ["Sc", "4c", 0.1074, 0.25, 0.5991], ["C", "8d", 0.2492, 0.0833, 0.8793]], "relaxed_in": "r²SCAN", "starting_structure": "a calculated one from the Alexandria database"}, "ground_state": {"method": "r²SCAN", "program": "our DFT code", "energy_above_hull_meV_per_atom": 8, "magnetic_order": "none"}, "notes_on_the_results": {"notes": ["Within 1.5 eV of the Fermi level the density of states, per eV and atom and averaged over about 0.1 eV, is highest (1.10) at −1.45 eV. It stays above half of that from −1.63 to −1.18 eV. Within 1.5 eV of the Fermi level it is lowest (0.16) at the upper end of that range."]}, "run_times": {"this_property": ["Our DFT code, r²SCAN single point with density of states (16 atoms, 240 k-points, 1,540-point k-mesh for the density of states): 27 s on 16 vCPUs (AMD EPYC)."]}}